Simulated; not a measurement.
{"formula": "MgGe2VO6", "space_group": "P2_1/c", "property": "orbital make-up of the electronic states", "method": {"name": "r²SCAN+U (U = 1 eV on V), with Löwdin's projections of the states", "program": "our DFT code", "known_error": "In our tests on eleven compounds of Cr to Ni, VASP's U, which acts on other orbitals than our DFT code's, gave the d states 1 to 9 points more of the valence edge, in one made the lowest empty state another band's, and moved the d states' centre up by up to 0.4 eV and the anion's p down by up to 0.6 in the five where those were compared, while another choice of orbitals often changes a share by 10 to 60% of itself."}, "notes": ["Our DFT code projects the states on free atoms' orbitals, made orthogonal by Löwdin's method, and our own script averages over energy, so counts and shares are approximate.", "A shell's centre is the mean energy of the middle 80% of its filled states, over all its element's atoms, and its marks are the means around their 10% and 90% points. Its count includes its share of the bonds, so a formally empty shell has one too.", "What a shell has below the lowest energy that is counted, as in the 2s bands of N, O and F, is left out, so its count can be short.", "Energies are from the valence-band top, and states are counted down to −12 eV, or −17 for Ge 4s. A shell may have gaps between its marks, so its centre is a mean and needn't be a level. Weight in a distant band can pull a mark far out, and the centre too.", "The U lowers the filled states of the shell that it acts on and raises the empty ones, so these figures depend on its size.", "The shares of the highest filled and the lowest empty state are means over any states that are degenerate with them. Those within 0.3 eV can differ, since a flatter band nearby can outweigh that state.", "The remaining notes are on the crystal's structure and ground state.", "In our tests on oxides, the gap in r²SCAN with a U missed measured ones by 0.5 eV on average, and was about as often too wide as too narrow.", "r²SCAN+U can choose the wrong magnetic order, or give one to a crystal that really has none."], "caution": "Some of these results are doubtful; see the notes after them.", "values": {"filled_shells": {"Ge 4s": {"electrons_per_atom": 0.5, "centre_eV": -10.47, "lower_mark_eV": -11.5, "upper_mark_eV": -7.9}, "Ge 4p": {"electrons_per_atom": 1.0, "centre_eV": -7.38, "lower_mark_eV": -9.1, "upper_mark_eV": -5.4}, "V 3d": {"electrons_per_atom": 3.5, "centre_eV": -0.91, "lower_mark_eV": -5.9, "upper_mark_eV": 0.0}, "O 2p": {"electrons_per_atom": 5.1, "centre_eV": -5.71, "lower_mark_eV": -8.8, "upper_mark_eV": -3.9}}, "shares_within_0.3_eV_of_the_valence_band_top_percent": {"V 3d": 89, "O 2p": 8, "Ge 4s": 1, "Ge 4p": 1, "the rest": 1}, "shares_within_0.3_eV_of_the_conduction_band_bottom_percent": {"Ge 4s": 28, "O 2p": 15, "V 3d": 5, "Ge 4p": 3, "the rest": 50}, "shares_of_the_highest_filled_state_percent": {"V 3d": 88, "O 2p": 10, "Ge 4p": 1, "the rest": 1}, "shares_of_the_lowest_empty_state_percent": {"Ge 4s": 26, "O 2p": 11, "V 3d": 8, "Ge 4p": 2, "the rest": 53}}, "structure": {"cell": {"a": 9.835, "b": 9.068, "c": 5.356, "beta": 104.25}, "sites": [["Mg", "4e", 0.2418, 0.0125, 0.4472], ["Ge", "4e", 0.059, 0.1602, 0.8342], ["Ge", "4e", 0.4567, 0.1558, 0.2561], ["V", "4e", 0.246, 0.6617, 0.4561], ["O", "4e", 0.1123, 0.1788, 0.1811], ["O", "4e", 0.1243, 0.6571, 0.7419], ["O", "4e", 0.1407, 0.0149, 0.729], ["O", "4e", 0.3611, 0.6548, 0.17], ["O", "4e", 0.3704, 0.5094, 0.6996], ["O", "4e", 0.3876, 0.2063, 0.5247]], "relaxed_in": "r²SCAN+U (U = 1 eV on V)", "starting_structure": "a calculated one from the Materials Project"}, "ground_state": {"method": "r²SCAN+U", "program": "our DFT code", "energy_above_hull_meV_per_atom": 53, "magnetic_order": "antiferromagnetic"}, "notes_on_the_results": {"notes": ["The rest of the states lies in shells that aren't named, such as most elements' outer s, or in no orbital, as between the atoms. At the conduction-band bottom it is so large that the named shells are a poor description. Most metals' empty p shells aren't projected on, so their neighbours' counts and shares take in part of that weight.", "The remaining notes are on the crystal's structure and ground state.", "Another structure of this formula, one from the Materials Project in space group C2/c, lies 12 meV per atom below the crystal."]}, "run_times": {"this_property": ["Our DFT code, r²SCAN+U single point with density of states (40 atoms, 72 k-points, 396-point k-mesh for the density of states, spin-polarised): 11 min on 16 vCPUs (Intel Xeon)."]}}